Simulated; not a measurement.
{"formula": "Pt2SnBi2", "space_group": "P2_1/m", "property": "band gap", "method": {"name": "HSE06, without phonons or spin–orbit coupling, but for the values that name the coupling", "program": "dft", "known_error": "In our tests HSE06 closed several narrow gaps, of up to 0.3 eV, and an optical one of 0.75 eV. A zero can also be false where the real crystal has a lower symmetry."}, "structure": {"cell": {"a": 6.827, "b": 4.087, "c": 9.05, "beta": 99.42}, "sites": [["Pt", "2e", 0.1492, 0.25, 0.1883], ["Pt", "2e", 0.2678, 0.25, 0.5074], ["Sn", "2e", 0.9511, 0.25, 0.6448], ["Bi", "2e", 0.5548, 0.25, 0.3134], ["Bi", "2e", 0.7867, 0.25, 1.0079]], "relaxed_in": "r²SCAN+rVV10", "starting_structure": "a calculated one from the Alexandria database"}, "values": {"band_gap_eV": 0.0, "band_gap_with_spin_orbit_eV": 0.0}, "ground_state": {"method": "r²SCAN+rVV10", "program": "dft", "energy_above_hull_meV_per_atom": 72, "band_gap_eV": 0.0, "band_gap_with_spin_orbit_eV": 0.0, "magnetic_order": "none"}, "notes_on_the_results": {"notes": ["When HSE06 is made self-consistent with spin–orbit coupling, there is still no gap."]}, "run_times": {"this_property": ["HSE06 single point with band energies (10 atoms, 72 k-points, bands at 10 k-points): 36 s on 16 vCPUs (AMD EPYC).", "r²SCAN+SOC single point with band energies (10 atoms, 120 k-points, with a search for the band edges over many further k-points): 30 s on 16 vCPUs (AMD EPYC).", "HSE06+SOC single point with band energies (10 atoms, 72 k-points, bands at 2 k-points): 2.8 min on 32 vCPUs (AMD EPYC).", "r²SCAN single point (10 atoms, 36 k-points): 10 s on 4 vCPUs (AMD EPYC).", "r²SCAN single point (10 atoms, 336 k-points): 10 s on 16 vCPUs (AMD EPYC).", "r²SCAN single point with band energies (10 atoms, 180 k-points, bands at 274 k-points): 18 s on 16 vCPUs (AMD EPYC).", "Together these used 1.9 vCPU-hours."]}}